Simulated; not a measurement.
{"formula": "CrB2", "space_group": "P6/mmm", "property": "sound speeds, the Debye temperature, and rough estimates of the thermal conductivity", "method": {"name": "Christoffel's equation for sound, starting from the crystal as relaxed in rev-vdW-DF2", "program": "VASP 6.6.1", "run_in": "rev-vdW-DF2", "by_quantity": ["Debye temperature, longitudinal speed of sound, transverse speed of sound: rev-vdW-DF2, from the elastic constants"], "in_general": "The elastic constants, from strained cells in the ground state's own method, give the speeds and the Debye temperature. Cahill's model gives the conductivity of a glass, and Slack's formula a rough one for the crystal, with no scattering calculated and the anharmonicity guessed from Poisson's ratio. In our test on 51 measured crystals, with r²SCAN's elastic constants, Slack's was typically off by a factor of 2.6, either way. The ground state's own program gives the stresses. Our own scripts fit the elastic constants to them, and apply the published formulas."}, "structure": {"cell": {"a": 2.949, "c": 3.038}, "sites": [["Cr", "1a", 0, 0, 0], ["B", "2d", "1/3", "2/3", 0.5]], "relaxed_in": "rev-vdW-DF2", "starting_structure": "a measured one from the Crystallography Open Database"}, "values": {"longitudinal_sound_speed_of_a_polycrystal_in_km/s": 9.85, "shear_sound_speed_of_a_polycrystal_in_km/s": 5.99, "Debye_mean_of_the_sound_speeds_in_km/s": 6.57, "highest_sound_speed_in_any_direction_in_km/s": 10.72, "lowest_sound_speed_in_any_direction_in_km/s": 5.35, "acoustic_impedance_of_a_polycrystal_in_MRayl": 52.6, "Debye_temperature_from_the_elastic_constants_in_K": 994, "least_lattice_thermal_conductivity_at_300_K_by_Cahill's_model_in_W/(m_K)": 1.86, "lattice_thermal_conductivity_at_300_K_by_Slack's_formula_in_W/(m_K)": null}, "notes_on_the_results": {"notes": ["Sound, from the elastic constants by VASP's rev-vdW-DF2: in a polycrystal 9.85 km/s lengthwise and 5.99 in shear, from a bulk modulus of 263 GPa, a shear modulus of 191 GPa and a density of 5.34 g/cm³. Its acoustic impedance is 52.6 MRayl.", "The three waves' speeds in km/s are 10.72, 6.65 and 5.35 along a; 9.11, 5.35 and 5.35 along c. Over all directions they range from 5.35 to 10.72.", "Debye temperature: 994 K, from a mean speed of 6.57 km/s, which is over the single crystal's directions and weights the slowest waves most.", "Cahill's model gives 1.86 W/(m K) at 300 K for the conductivity that its lattice would have as a glass, which is roughly the least that it could have.", "In rev-vdW-DF2 it is a metal, whose electrons carry and scatter heat, so Slack's estimate is left out."]}, "run_times": {"this_calculation": ["The learned potential PET-OMat, finite-difference Hessian to precondition DFT's relaxation, 7 runs (12 atoms): 8 to 10 s each on 4 vCPUs (AMD EPYC), summing to 59 s.", "VASP, rev-vdW-DF2 relaxation in a fixed cell for the elastic constants, 7 runs (12 atoms, 2,090 k-points, spin-polarised): from 13 min (2 steps) to 61 min (3 steps) on 16 vCPUs, summing to 4.8 h.", "Together these used 76 vCPU-hours."]}}